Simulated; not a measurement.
{"material": "amorphous Ti₀.₉P₀.₁O₂.₀₅ on GaN", "family": "amorphous insulators on GaN and silicon carbide", "design": {"channel": "GaN", "host": "Ti", "guest": "P", "share": 0.1, "nitrogen": 0}, "what": "one periodic stack of amorphous Ti₀.₉P₀.₁O₂.₀₅ and GaN(0001), with two interfaces", "formula": "Ga120Ti32H18N120O83P4", "method": "Quenched from the melt with the learned potential PET-MAD, and partly relaxed in r²SCAN with the channel's inner planes held. The barriers use this stack's line-up, HSE06 edges for the channel, and dielectric-dependent PBE0 edges for the vibrating glass. The channel is two mirrored halves, whose backs are capped with hydrogen and face each other across a gap.", "check_against_measurements": {"summary": "Barriers for holes were compared with 18 photoemission values from three groups, mostly of simple oxides on GaN. A change of insulator within one group's values was 0.63 eV off, against 1.03 eV for predicting no change, but among the metal oxides alone it was hardly better than predicting no change. Barriers for electrons failed the same check (1.6 eV off, no better than no change), and oxynitrides, the interface's own dipole and the other properties are unchecked.", "properties": {"barrier for holes": {"bar": "missed, with an error in a change of 0.63 eV, where 0.5 was allowed and predicting no change gives 1.03", "least_change_taken_as_resolved": "0.65 eV"}}, "failed": {"barrier for electrons": "an error in a change of 1.63 eV, against a bar of 0.50 and 1.60 for predicting no change"}}, "known_limit": "Against 12 measured cases on GaN and SiC, ten of this method's conduction edges were within about 0.8 eV, as often high as low. MgO's was about 3 eV too low, and that of an oxide of Al and Ti 1.5 eV too high. So a change in the barrier for electrons between insulators was no better than predicting none.", "caveats": ["By our own rule, a cell is partly crystallised if its cations' strongest Bragg peak is over half a perfect crystal's. Glassy ones have 0.15 to 0.4 of it, and some lie between.", "The hybrid's gaps of these glasses can miss those of real films by about 2 eV either way. Silica's is 9.9 eV against a measured 8.9 (Afanas'ev and Stesmans, 2000), and MgO's barriers on GaN are 2.3 eV for holes and 0.1 for electrons, against a measured 1.2 and 2.8 (Supardan and colleagues, 2019)."], "against_photoemission": "This very pair wasn't compared. In the check's TiO₂ on GaN, the insulator's conduction edge over the channel's valence edge is 0.53 eV above one group's measured value, and the barrier for holes is 0.34 eV above one group's measured value. This design may miss by another amount.", "quench_ps": 13.8, "partly_crystallised": false, "strongest_bragg_peak_of_the_cations": 0.254, "barriers_ev": {"electrons": 0.426, "holes": 1.531}, "r2scan_gap_at_one_k_point_ev": 2.05, "largest_force_left_ev_angstrom": 0.07, "structure_from_learned_potential": {"lattice_angstrom": [[9.567, 5.524, 0.0], [-9.567, 5.524, 0.0], [0.0, 0.0, 45.975]], "sites_fractional": [["Ga", 0.9946, 0.5014, 0.6086], ["Ga", 0.1597, 0.8391, 0.6092], ["Ga", 0.9978, 0.0041, 0.6095], ["Ga", 0.1653, 0.3345, 0.6087], ["Ga", 0.33, 0.6695, 0.6092], ["Ga", 0.3293, 0.169, 0.6113], ["Ga", 0.5009, 0.5115, 0.6124], ["Ga", 0.6647, 0.8417, 0.6096], ["Ga", 0.4889, 0.9987, 0.6098], ["Ga", 0.6608, 0.3306, 0.6102], ["Ga", 0.8287, 0.6714, 0.6104], ["Ga", 0.8312, 0.1702, 0.6093], ["N", 0.1627, 0.6708, 0.597], ["N", 0.3271, 0.005, 0.5949], ["N", 0.1647, 0.1672, 0.5954], ["N", 0.3326, 0.5027, 0.5963], ["N", 0.4962, 0.8365, 0.5955], ["N", 0.4961, 0.34, 0.5982], ["N", 0.6643, 0.6739, 0.5961], ["N", 0.8315, 0.0041, 0.5959], ["N", 0.6608, 0.1639, 0.5962], ["N", 0.8253, 0.5013, 0.5966], ["N", 0.9919, 0.835, 0.5951], ["N", 0.999, 0.336, 0.5954], ["Ga", 0.1665, 0.6676, 0.5539], ["Ga", 0.3326, 0.001, 0.5534], ["Ga", 0.1668, 0.1661, 0.5536], ["Ga", 0.334, 0.5002, 0.554], ["Ga", 0.4999, 0.834, 0.5536], ["Ga", 0.4988, 0.3344, 0.5548], ["Ga", 0.6663, 0.6674, 0.554], ["Ga", 0.8333, 0.0002, 0.5537], ["Ga", 0.6657, 0.1658, 0.5538], ["Ga", 0.8317, 0.5003, 0.554], ["Ga", 0.9987, 0.8335, 0.5534], ["Ga", 0.0001, 0.3333, 0.5534], ["N", 0.0, 0.5, 0.5399], ["N", 0.1667, 0.8333, 0.5399], ["N", 0.0, 0.0, 0.5399], ["N", 0.1667, 0.3333, 0.5399], ["N", 0.3333, 0.6667, 0.5399], ["N", 0.3333, 0.1667, 0.5399], ["N", 0.5, 0.5, 0.5399], ["N", 0.6667, 0.8333, 0.5399], ["N", 0.5, 0.0, 0.5399], ["N", 0.6667, 0.3333, 0.5399], ["N", 0.8333, 0.6667, 0.5399], ["N", 0.8333, 0.1667, 0.5399], ["Ga", 0.0, 0.5, 0.4973], ["Ga", 0.1667, 0.8333, 0.4973], ["Ga", 0.0, 0.0, 0.4973], ["Ga", 0.1667, 0.3333, 0.4973], ["Ga", 0.3333, 0.6667, 0.4973], ["Ga", 0.3333, 0.1667, 0.4973], ["Ga", 0.5, 0.5, 0.4973], ["Ga", 0.6667, 0.8333, 0.4973], ["Ga", 0.5, 0.0, 0.4973], ["Ga", 0.6667, 0.3333, 0.4973], ["Ga", 0.8333, 0.6667, 0.4973], ["Ga", 0.8333, 0.1667, 0.4973], ["N", 0.1667, 0.6667, 0.4834], ["N", 0.3333, 1.0, 0.4834], ["N", 0.1667, 0.1667, 0.4834], ["N", 0.3333, 0.5, 0.4834], ["N", 0.5, 0.8333, 0.4834], ["N", 0.5, 0.3333, 0.4834], ["N", 0.6667, 0.6667, 0.4834], ["N", 0.8333, 1.0, 0.4834], ["N", 0.6667, 0.1667, 0.4834], ["N", 0.8333, 0.5, 0.4834], ["N", 0.0, 0.8333, 0.4834], ["N", 1.0, 0.3333, 0.4834], ["Ga", 0.1667, 0.6667, 0.4408], ["Ga", 0.3333, 1.0, 0.4408], ["Ga", 0.1667, 0.1667, 0.4408], ["Ga", 0.3333, 0.5, 0.4408], ["Ga", 0.5, 0.8333, 0.4408], ["Ga", 0.5, 0.3333, 0.4408], ["Ga", 0.6667, 0.6667, 0.4408], ["Ga", 0.8333, 1.0, 0.4408], ["Ga", 0.6667, 0.1667, 0.4408], ["Ga", 0.8333, 0.5, 0.4408], ["Ga", 0.0, 0.8333, 0.4408], ["Ga", 1.0, 0.3333, 0.4408], ["N", 0.0, 0.5, 0.4269], ["N", 0.1667, 0.8333, 0.4269], ["N", 0.0, 0.0, 0.4269], ["N", 0.1667, 0.3333, 0.4269], ["N", 0.3333, 0.6667, 0.4269], ["N", 0.3333, 0.1667, 0.4269], ["N", 0.5, 0.5, 0.4269], ["N", 0.6667, 0.8333, 0.4269], ["N", 0.5, 0.0, 0.4269], ["N", 0.6667, 0.3333, 0.4269], ["N", 0.8333, 0.6667, 0.4269], ["N", 0.8333, 0.1667, 0.4269], ["Ga", 0.0, 0.5, 0.3843], ["Ga", 0.1667, 0.8333, 0.3843], ["Ga", 0.0, 0.0, 0.3843], ["Ga", 0.1667, 0.3333, 0.3843], ["Ga", 0.3333, 0.6667, 0.3843], ["Ga", 0.3333, 0.1667, 0.3843], ["Ga", 0.5, 0.5, 0.3843], ["Ga", 0.6667, 0.8333, 0.3843], ["Ga", 0.5, 0.0, 0.3843], ["Ga", 0.6667, 0.3333, 0.3843], ["Ga", 0.8333, 0.6667, 0.3843], ["Ga", 0.8333, 0.1667, 0.3843], ["N", 0.1667, 0.6667, 0.3704], ["N", 0.3333, 1.0, 0.3704], ["N", 0.1667, 0.1667, 0.3704], ["N", 0.3333, 0.5, 0.3704], ["N", 0.5, 0.8333, 0.3704], ["N", 0.5, 0.3333, 0.3704], ["N", 0.6667, 0.6667, 0.3704], ["N", 0.8333, 1.0, 0.3704], ["N", 0.6667, 0.1667, 0.3704], ["N", 0.8333, 0.5, 0.3704], ["N", 0.0, 0.8333, 0.3704], ["N", 1.0, 0.3333, 0.3704], ["H", 0.3333, 1.0, 0.3482], ["H", 0.1667, 0.1667, 0.3482], ["H", 0.3333, 0.5, 0.3482], ["H", 0.5, 0.8333, 0.3482], ["H", 0.6667, 0.6667, 0.3482], ["H", 0.6667, 0.1667, 0.3482], ["H", 0.8333, 0.5, 0.3482], ["H", 0.0, 0.8333, 0.3482], ["H", 1.0, 0.3333, 0.3482], ["Ga", 0.9954, 0.5042, 0.9996], ["Ga", 0.1675, 0.8364, 0.0001], ["Ga", 0.9991, 0.0054, 0.0019], ["Ga", 0.165, 0.3374, 0.0014], ["Ga", 0.3286, 0.6668, 0.0006], ["Ga", 0.3333, 0.1725, 0.0012], ["Ga", 0.4967, 0.5016, 0.0026], ["Ga", 0.6681, 0.8384, 0.0019], ["Ga", 0.4979, 0.0012, 0.0008], ["Ga", 0.6692, 0.3378, 0.9937], ["Ga", 0.834, 0.6751, 0.9994], ["Ga", 0.8281, 0.1749, 0.9982], ["N", 0.1643, 0.6696, 0.0152], ["N", 0.3333, 0.0046, 0.0136], ["N", 0.1649, 0.1695, 0.0146], ["N", 0.33, 0.5024, 0.015], ["N", 0.4988, 0.8336, 0.0139], ["N", 0.503, 0.3364, 0.0144], ["N", 0.6658, 0.6705, 0.0138], ["N", 0.8324, 0.0073, 0.0145], ["N", 0.6622, 0.1699, 0.0131], ["N", 0.8289, 0.5076, 0.0126], ["N", 0.001, 0.8383, 0.0138], ["N", 0.9955, 0.3368, 0.0136], ["Ga", 0.166, 0.6667, 0.0566], ["Ga", 0.3334, 0.0005, 0.0563], ["Ga", 0.1668, 0.1671, 0.0569], ["Ga", 0.3327, 0.5004, 0.057], ["Ga", 0.4996, 0.8332, 0.0565], ["Ga", 0.5019, 0.3333, 0.0561], ["Ga", 0.6671, 0.667, 0.0566], ["Ga", 0.8334, 0.0019, 0.0566], ["Ga", 0.6667, 0.1684, 0.0555], ["Ga", 0.8317, 0.5001, 0.0553], ["Ga", 0.0003, 0.8333, 0.0564], ["Ga", 0.9987, 0.3337, 0.0561], ["N", 0.0, 0.5, 0.0704], ["N", 0.1667, 0.8333, 0.0704], ["N", 0.0, 0.0, 0.0704], ["N", 0.1667, 0.3333, 0.0704], ["N", 0.3333, 0.6667, 0.0704], ["N", 0.3333, 0.1667, 0.0704], ["N", 0.5, 0.5, 0.0704], ["N", 0.6667, 0.8333, 0.0704], ["N", 0.5, 0.0, 0.0704], ["N", 0.6667, 0.3333, 0.0704], ["N", 0.8333, 0.6667, 0.0704], ["N", 0.8333, 0.1667, 0.0704], ["Ga", 0.0, 0.5, 0.113], ["Ga", 0.1667, 0.8333, 0.113], ["Ga", 0.0, 0.0, 0.113], ["Ga", 0.1667, 0.3333, 0.113], ["Ga", 0.3333, 0.6667, 0.113], ["Ga", 0.3333, 0.1667, 0.113], ["Ga", 0.5, 0.5, 0.113], ["Ga", 0.6667, 0.8333, 0.113], ["Ga", 0.5, 0.0, 0.113], ["Ga", 0.6667, 0.3333, 0.113], ["Ga", 0.8333, 0.6667, 0.113], ["Ga", 0.8333, 0.1667, 0.113], ["N", 0.1667, 0.6667, 0.1269], ["N", 0.3333, 1.0, 0.1269], ["N", 0.1667, 0.1667, 0.1269], ["N", 0.3333, 0.5, 0.1269], ["N", 0.5, 0.8333, 0.1269], ["N", 0.5, 0.3333, 0.1269], ["N", 0.6667, 0.6667, 0.1269], ["N", 0.8333, 1.0, 0.1269], ["N", 0.6667, 0.1667, 0.1269], ["N", 0.8333, 0.5, 0.1269], ["N", 0.0, 0.8333, 0.1269], ["N", 1.0, 0.3333, 0.1269], ["Ga", 0.1667, 0.6667, 0.1695], ["Ga", 0.3333, 1.0, 0.1695], ["Ga", 0.1667, 0.1667, 0.1695], ["Ga", 0.3333, 0.5, 0.1695], ["Ga", 0.5, 0.8333, 0.1695], ["Ga", 0.5, 0.3333, 0.1695], ["Ga", 0.6667, 0.6667, 0.1695], ["Ga", 0.8333, 1.0, 0.1695], ["Ga", 0.6667, 0.1667, 0.1695], ["Ga", 0.8333, 0.5, 0.1695], ["Ga", 0.0, 0.8333, 0.1695], ["Ga", 1.0, 0.3333, 0.1695], ["N", 0.0, 0.5, 0.1834], ["N", 0.1667, 0.8333, 0.1834], ["N", 0.0, 0.0, 0.1834], ["N", 0.1667, 0.3333, 0.1834], ["N", 0.3333, 0.6667, 0.1834], ["N", 0.3333, 0.1667, 0.1834], ["N", 0.5, 0.5, 0.1834], ["N", 0.6667, 0.8333, 0.1834], ["N", 0.5, 0.0, 0.1834], ["N", 0.6667, 0.3333, 0.1834], ["N", 0.8333, 0.6667, 0.1834], ["N", 0.8333, 0.1667, 0.1834], ["Ga", 0.0, 0.5, 0.226], ["Ga", 0.1667, 0.8333, 0.226], ["Ga", 0.0, 0.0, 0.226], ["Ga", 0.1667, 0.3333, 0.226], ["Ga", 0.3333, 0.6667, 0.226], ["Ga", 0.3333, 0.1667, 0.226], ["Ga", 0.5, 0.5, 0.226], ["Ga", 0.6667, 0.8333, 0.226], ["Ga", 0.5, 0.0, 0.226], ["Ga", 0.6667, 0.3333, 0.226], ["Ga", 0.8333, 0.6667, 0.226], ["Ga", 0.8333, 0.1667, 0.226], ["N", 0.1667, 0.6667, 0.2399], ["N", 0.3333, 1.0, 0.2399], ["N", 0.1667, 0.1667, 0.2399], ["N", 0.3333, 0.5, 0.2399], ["N", 0.5, 0.8333, 0.2399], ["N", 0.5, 0.3333, 0.2399], ["N", 0.6667, 0.6667, 0.2399], ["N", 0.8333, 1.0, 0.2399], ["N", 0.6667, 0.1667, 0.2399], ["N", 0.8333, 0.5, 0.2399], ["N", 0.0, 0.8333, 0.2399], ["N", 1.0, 0.3333, 0.2399], ["H", 0.3333, 1.0, 0.2621], ["H", 0.1667, 0.1667, 0.2621], ["H", 0.3333, 0.5, 0.2621], ["H", 0.5, 0.8333, 0.2621], ["H", 0.6667, 0.6667, 0.2621], ["H", 0.6667, 0.1667, 0.2621], ["H", 0.8333, 0.5, 0.2621], ["H", 0.0, 0.8333, 0.2621], ["H", 1.0, 0.3333, 0.2621], ["O", 0.617, 0.2683, 0.648], ["Ti", 0.4823, 0.6752, 0.7342], ["Ti", 0.6503, 0.9944, 0.9385], ["O", 0.1214, 0.8627, 0.6472], ["O", 0.7901, 0.6111, 0.7665], ["O", 0.4841, 0.8437, 0.8656], ["O", 0.2031, 0.8839, 0.8073], ["O", 0.8825, 0.2261, 0.8071], ["O", 0.723, 0.9378, 0.8025], ["O", 0.2564, 0.2976, 0.7039], ["O", 0.5842, 0.6619, 0.7029], ["Ti", 0.1908, 0.2591, 0.8338], ["O", 0.7665, 0.4396, 0.9058], ["O", 0.4178, 0.3535, 0.9172], ["O", 0.0447, 0.6128, 0.7371], ["O", 0.0279, 0.0584, 0.808], ["O", 0.0581, 0.1438, 0.9084], ["O", 0.8475, 0.8991, 0.6927], ["O", 0.7501, 0.4793, 0.829], ["Ti", 0.0029, 0.2164, 0.9385], ["Ti", 0.9379, 0.3462, 0.6739], ["O", 0.4411, 0.7867, 0.7022], ["O", 0.8392, 0.7241, 0.9583], ["O", 0.8253, 0.6918, 0.6505], ["P", 0.8438, 0.8581, 0.9479], ["Ti", 0.1503, 0.3676, 0.7176], ["O", 0.3534, 0.6618, 0.6485], ["O", 0.3155, 0.3888, 0.8574], ["O", 0.9606, 0.4492, 0.8551], ["Ti", 0.4419, 0.4694, 0.8861], ["O", 0.6562, 0.0967, 0.9046], ["O", 0.5677, 0.8306, 0.9147], ["O", 0.5306, 0.3416, 0.8634], ["Ti", 0.1742, 0.1829, 0.6721], ["O", 0.5448, 0.5757, 0.6517], ["O", 0.3062, 0.1478, 0.6522], ["Ti", 0.5064, 0.7245, 0.6688], ["O", 0.0665, 0.8624, 0.7531], ["O", 0.4059, 0.952, 0.6462], ["O", 0.3886, 0.6077, 0.8918], ["O", 0.2049, 0.7872, 0.6901], ["O", 0.3083, 0.8335, 0.7434], ["O", 0.1925, 0.8472, 0.9604], ["O", 0.2003, 0.7436, 0.8517], ["Ti", 0.8688, 0.0654, 0.8223], ["O", 0.5121, 0.6159, 0.7674], ["O", 0.326, 0.2099, 0.9617], ["O", 0.9016, 0.6591, 0.869], ["O", 0.5952, 0.131, 0.7518], ["Ti", 0.4758, 0.2048, 0.8378], ["O", 0.1366, 0.3218, 0.962], ["P", 0.4988, 0.1238, 0.7764], ["O", 0.2908, 0.1556, 0.83], ["Ti", 0.8422, 0.374, 0.8262], ["Ti", 0.6874, 0.5999, 0.681], ["O", 0.1375, 0.9972, 0.6927], ["O", 0.3222, 0.7858, 0.9078], ["O", 0.824, 0.1201, 0.9575], ["Ti", 0.2385, 0.9137, 0.7667], ["O", 0.3134, 0.6695, 0.9612], ["O", 0.7062, 0.852, 0.9601], ["Ti", 0.9332, 0.6885, 0.7403], ["Ti", 0.9822, 0.8629, 0.675], ["Ti", 0.3485, 0.8559, 0.8303], ["O", 0.7792, 0.0086, 0.8607], ["O", 0.5586, 0.8507, 0.7527], ["O", 0.8739, 0.6928, 0.7033], ["O", 0.1768, 0.3104, 0.6477], ["O", 0.9653, 0.4741, 0.7952], ["O", 0.1805, 0.3691, 0.8055], ["O", 0.4624, 0.4807, 0.9629], ["O", 0.9924, 0.2039, 0.6932], ["O", 0.0553, 0.6083, 0.9104], ["O", 0.9582, 0.3293, 0.9187], ["O", 0.6888, 0.0278, 0.7032], ["Ti", 0.7243, 0.5049, 0.8747], ["O", 0.9913, 0.0199, 0.6503], ["Ti", 0.0416, 0.6246, 0.8724], ["O", 0.4503, 0.9879, 0.7935], ["O", 0.0297, 0.5627, 0.9612], ["Ti", 0.2926, 0.9645, 0.6718], ["Ti", 0.2041, 0.6707, 0.7159], ["O", 0.6547, 0.8716, 0.6501], ["Ti", 0.5343, 0.9681, 0.7236], ["O", 0.9271, 0.7818, 0.8141], ["P", 0.4372, 0.7637, 0.8956], ["Ti", 0.7658, 0.627, 0.8053], ["Ti", 0.0357, 0.3628, 0.7861], ["Ti", 0.9481, 0.0207, 0.8828], ["O", 0.9598, 0.4684, 0.6472], ["O", 0.8471, 0.8807, 0.9149], ["O", 0.9737, 0.9896, 0.9607], ["Ti", 0.8315, 0.0392, 0.6791], ["O", 0.6261, 0.5908, 0.8832], ["O", 0.3605, 0.1059, 0.7624], ["O", 0.0412, 0.3079, 0.7498], ["O", 0.2878, 0.5535, 0.732], ["O", 0.1033, 0.4783, 0.6949], ["O", 0.4628, 0.0745, 0.6988], ["P", 0.4501, 0.3462, 0.9498], ["Ti", 0.1981, 0.7094, 0.9421], ["O", 0.0249, 0.1791, 0.8534], ["O", 0.6385, 0.6728, 0.815], ["Ti", 0.6313, 0.0524, 0.8678], ["O", 0.7894, 0.3158, 0.6956], ["O", 0.8048, 0.3397, 0.9662], ["Ti", 0.5632, 0.7653, 0.7937], ["O", 0.4429, 0.0323, 0.8517], ["O", 0.409, 0.7499, 0.8114], ["O", 0.5849, 0.3443, 0.9559], ["O", 0.5279, 0.9953, 0.961], ["O", 0.0397, 0.9503, 0.8628], ["Ti", 0.8919, 0.4363, 0.9337], ["O", 0.6935, 0.2123, 0.8458], ["Ti", 0.6101, 0.2589, 0.6858], ["O", 0.5579, 0.2484, 0.7976], ["O", 0.8418, 0.1755, 0.6494], ["O", 0.6137, 0.4254, 0.6928], ["Ti", 0.079, 0.9385, 0.8246]]}, "structure_after_r2scan": {"lattice_angstrom": [[9.567, 5.524, 0.0], [-9.567, 5.524, 0.0], [0.0, 0.0, 45.975]], "sites_fractional": [["Ga", 0.9976, 0.4976, 0.6093], ["Ga", 0.1627, 0.8346, 0.6089], ["Ga", 1.0, 0.0002, 0.6093], ["Ga", 0.1681, 0.3305, 0.6092], ["Ga", 0.3341, 0.666, 0.6095], ["Ga", 0.3319, 0.1643, 0.6107], ["Ga", 0.504, 0.506, 0.6121], ["Ga", 0.6679, 0.838, 0.6093], ["Ga", 0.4924, 0.9954, 0.6093], ["Ga", 0.6636, 0.3268, 0.6104], ["Ga", 0.8316, 0.6679, 0.6103], ["Ga", 0.8343, 0.1668, 0.6095], ["N", 0.166, 0.6666, 0.5972], ["N", 0.3297, 0.0005, 0.5948], ["N", 0.167, 0.1636, 0.5954], ["N", 0.3353, 0.4986, 0.5965], ["N", 0.4995, 0.8331, 0.5956], ["N", 0.4992, 0.3354, 0.5981], ["N", 0.6668, 0.6701, 0.5962], ["N", 0.8344, 0.0011, 0.5958], ["N", 0.6642, 0.1613, 0.5963], ["N", 0.8287, 0.4979, 0.597], ["N", 0.9953, 0.8321, 0.5953], ["N", 0.0017, 0.3327, 0.5956], ["Ga", 0.1669, 0.6669, 0.554], ["Ga", 0.3329, 0.0006, 0.5533], ["Ga", 0.1669, 0.166, 0.5536], ["Ga", 0.3341, 0.4996, 0.554], ["Ga", 0.5002, 0.8336, 0.5535], ["Ga", 0.4995, 0.3339, 0.5547], ["Ga", 0.6666, 0.667, 0.5539], ["Ga", 0.8336, 0.0001, 0.5536], ["Ga", 0.6663, 0.1657, 0.5538], ["Ga", 0.8323, 0.4999, 0.5541], ["Ga", 0.999, 0.8333, 0.5534], ["Ga", 0.0005, 0.333, 0.5536], ["N", 0.0, 0.5, 0.5399], ["N", 0.1667, 0.8333, 0.5399], ["N", 0.0, 0.0, 0.5399], ["N", 0.1667, 0.3333, 0.5399], ["N", 0.3333, 0.6667, 0.5399], ["N", 0.3333, 0.1667, 0.5399], ["N", 0.5, 0.5, 0.5399], ["N", 0.6667, 0.8333, 0.5399], ["N", 0.5, 0.0, 0.5399], ["N", 0.6667, 0.3333, 0.5399], ["N", 0.8333, 0.6667, 0.5399], ["N", 0.8333, 0.1667, 0.5399], ["Ga", 0.0, 0.5, 0.4973], ["Ga", 0.1667, 0.8333, 0.4973], ["Ga", 0.0, 0.0, 0.4973], ["Ga", 0.1667, 0.3333, 0.4973], ["Ga", 0.3333, 0.6667, 0.4973], ["Ga", 0.3333, 0.1667, 0.4973], ["Ga", 0.5, 0.5, 0.4973], ["Ga", 0.6667, 0.8333, 0.4973], ["Ga", 0.5, 0.0, 0.4973], ["Ga", 0.6667, 0.3333, 0.4973], ["Ga", 0.8333, 0.6667, 0.4973], ["Ga", 0.8333, 0.1667, 0.4973], ["N", 0.1667, 0.6667, 0.4834], ["N", 0.3333, 1.0, 0.4834], ["N", 0.1667, 0.1667, 0.4834], ["N", 0.3333, 0.5, 0.4834], ["N", 0.5, 0.8333, 0.4834], ["N", 0.5, 0.3333, 0.4834], ["N", 0.6667, 0.6667, 0.4834], ["N", 0.8333, 1.0, 0.4834], ["N", 0.6667, 0.1667, 0.4834], ["N", 0.8333, 0.5, 0.4834], ["N", 0.0, 0.8333, 0.4834], ["N", 1.0, 0.3333, 0.4834], ["Ga", 0.1667, 0.6667, 0.4408], ["Ga", 0.3333, 1.0, 0.4408], ["Ga", 0.1667, 0.1667, 0.4408], ["Ga", 0.3333, 0.5, 0.4408], ["Ga", 0.5, 0.8333, 0.4408], ["Ga", 0.5, 0.3333, 0.4408], ["Ga", 0.6667, 0.6667, 0.4408], ["Ga", 0.8333, 1.0, 0.4408], ["Ga", 0.6667, 0.1667, 0.4408], ["Ga", 0.8333, 0.5, 0.4408], ["Ga", 0.0, 0.8333, 0.4408], ["Ga", 1.0, 0.3333, 0.4408], ["N", 0.0, 0.5, 0.4269], ["N", 0.1667, 0.8333, 0.4269], ["N", 0.0, 0.0, 0.4269], ["N", 0.1667, 0.3333, 0.4269], ["N", 0.3333, 0.6667, 0.4269], ["N", 0.3333, 0.1667, 0.4269], ["N", 0.5, 0.5, 0.4269], ["N", 0.6667, 0.8333, 0.4269], ["N", 0.5, 0.0, 0.4269], ["N", 0.6667, 0.3333, 0.4269], ["N", 0.8333, 0.6667, 0.4269], ["N", 0.8333, 0.1667, 0.4269], ["Ga", 0.0, 0.5, 0.3843], ["Ga", 0.1667, 0.8333, 0.3843], ["Ga", 0.0, 0.0, 0.3843], ["Ga", 0.1667, 0.3333, 0.3843], ["Ga", 0.3333, 0.6667, 0.3843], ["Ga", 0.3333, 0.1667, 0.3843], ["Ga", 0.5, 0.5, 0.3843], ["Ga", 0.6667, 0.8333, 0.3843], ["Ga", 0.5, 0.0, 0.3843], ["Ga", 0.6667, 0.3333, 0.3843], ["Ga", 0.8333, 0.6667, 0.3843], ["Ga", 0.8333, 0.1667, 0.3843], ["N", 0.1667, 0.6667, 0.3704], ["N", 0.3333, 1.0, 0.3704], ["N", 0.1667, 0.1667, 0.3704], ["N", 0.3333, 0.5, 0.3704], ["N", 0.5, 0.8333, 0.3704], ["N", 0.5, 0.3333, 0.3704], ["N", 0.6667, 0.6667, 0.3704], ["N", 0.8333, 1.0, 0.3704], ["N", 0.6667, 0.1667, 0.3704], ["N", 0.8333, 0.5, 0.3704], ["N", 0.0, 0.8333, 0.3704], ["N", 1.0, 0.3333, 0.3704], ["H", 0.3333, 1.0, 0.3482], ["H", 0.1667, 0.1667, 0.3482], ["H", 0.3333, 0.5, 0.3482], ["H", 0.5, 0.8333, 0.3482], ["H", 0.6667, 0.6667, 0.3482], ["H", 0.6667, 0.1667, 0.3482], ["H", 0.8333, 0.5, 0.3482], ["H", 0.0, 0.8333, 0.3482], ["H", 1.0, 0.3333, 0.3482], ["Ga", 0.0009, 0.5021, 0.0002], ["Ga", 0.17, 0.8337, 0.9996], ["Ga", 0.0011, 0.0024, 0.0025], ["Ga", 0.1675, 0.3334, 0.0018], ["Ga", 0.3321, 0.6646, 0.001], ["Ga", 0.3372, 0.1694, 0.002], ["Ga", 0.499, 0.4978, 0.0023], ["Ga", 0.6727, 0.8362, 0.0026], ["Ga", 0.5019, 0.998, 0.0005], ["Ga", 0.6744, 0.3339, 0.9951], ["Ga", 0.8367, 0.6709, 0.0002], ["Ga", 0.8318, 0.1788, 0.9963], ["N", 0.1683, 0.6687, 0.0152], ["N", 0.3364, 0.0008, 0.0134], ["N", 0.1684, 0.166, 0.0149], ["N", 0.3331, 0.4994, 0.0148], ["N", 0.5024, 0.831, 0.014], ["N", 0.506, 0.3344, 0.0149], ["N", 0.668, 0.6667, 0.014], ["N", 0.8356, 0.0072, 0.0143], ["N", 0.6643, 0.1662, 0.0134], ["N", 0.833, 0.504, 0.0127], ["N", 0.0037, 0.8355, 0.014], ["N", 0.0002, 0.3348, 0.0138], ["Ga", 0.1664, 0.6667, 0.0567], ["Ga", 0.3339, 0.9999, 0.0563], ["Ga", 0.1671, 0.1667, 0.0571], ["Ga", 0.333, 0.5, 0.0569], ["Ga", 0.4999, 0.8331, 0.0566], ["Ga", 0.5019, 0.3333, 0.0564], ["Ga", 0.667, 0.6663, 0.0567], ["Ga", 0.8338, 0.0024, 0.0564], ["Ga", 0.6671, 0.1676, 0.0556], ["Ga", 0.8322, 0.4996, 0.0556], ["Ga", 0.0008, 0.8332, 0.0565], ["Ga", 0.9989, 0.3329, 0.0561], ["N", 0.0, 0.5, 0.0704], ["N", 0.1667, 0.8333, 0.0704], ["N", 0.0, 0.0, 0.0704], ["N", 0.1667, 0.3333, 0.0704], ["N", 0.3333, 0.6667, 0.0704], ["N", 0.3333, 0.1667, 0.0704], ["N", 0.5, 0.5, 0.0704], ["N", 0.6667, 0.8333, 0.0704], ["N", 0.5, 0.0, 0.0704], ["N", 0.6667, 0.3333, 0.0704], ["N", 0.8333, 0.6667, 0.0704], ["N", 0.8333, 0.1667, 0.0704], ["Ga", 0.0, 0.5, 0.113], ["Ga", 0.1667, 0.8333, 0.113], ["Ga", 0.0, 0.0, 0.113], ["Ga", 0.1667, 0.3333, 0.113], ["Ga", 0.3333, 0.6667, 0.113], ["Ga", 0.3333, 0.1667, 0.113], ["Ga", 0.5, 0.5, 0.113], ["Ga", 0.6667, 0.8333, 0.113], ["Ga", 0.5, 0.0, 0.113], ["Ga", 0.6667, 0.3333, 0.113], ["Ga", 0.8333, 0.6667, 0.113], ["Ga", 0.8333, 0.1667, 0.113], ["N", 0.1667, 0.6667, 0.1269], ["N", 0.3333, 1.0, 0.1269], ["N", 0.1667, 0.1667, 0.1269], ["N", 0.3333, 0.5, 0.1269], ["N", 0.5, 0.8333, 0.1269], ["N", 0.5, 0.3333, 0.1269], ["N", 0.6667, 0.6667, 0.1269], ["N", 0.8333, 1.0, 0.1269], ["N", 0.6667, 0.1667, 0.1269], ["N", 0.8333, 0.5, 0.1269], ["N", 0.0, 0.8333, 0.1269], ["N", 1.0, 0.3333, 0.1269], ["Ga", 0.1667, 0.6667, 0.1695], ["Ga", 0.3333, 1.0, 0.1695], ["Ga", 0.1667, 0.1667, 0.1695], ["Ga", 0.3333, 0.5, 0.1695], ["Ga", 0.5, 0.8333, 0.1695], ["Ga", 0.5, 0.3333, 0.1695], ["Ga", 0.6667, 0.6667, 0.1695], ["Ga", 0.8333, 1.0, 0.1695], ["Ga", 0.6667, 0.1667, 0.1695], ["Ga", 0.8333, 0.5, 0.1695], ["Ga", 0.0, 0.8333, 0.1695], ["Ga", 1.0, 0.3333, 0.1695], ["N", 0.0, 0.5, 0.1834], ["N", 0.1667, 0.8333, 0.1834], ["N", 0.0, 0.0, 0.1834], ["N", 0.1667, 0.3333, 0.1834], ["N", 0.3333, 0.6667, 0.1834], ["N", 0.3333, 0.1667, 0.1834], ["N", 0.5, 0.5, 0.1834], ["N", 0.6667, 0.8333, 0.1834], ["N", 0.5, 0.0, 0.1834], ["N", 0.6667, 0.3333, 0.1834], ["N", 0.8333, 0.6667, 0.1834], ["N", 0.8333, 0.1667, 0.1834], ["Ga", 0.0, 0.5, 0.226], ["Ga", 0.1667, 0.8333, 0.226], ["Ga", 0.0, 0.0, 0.226], ["Ga", 0.1667, 0.3333, 0.226], ["Ga", 0.3333, 0.6667, 0.226], ["Ga", 0.3333, 0.1667, 0.226], ["Ga", 0.5, 0.5, 0.226], ["Ga", 0.6667, 0.8333, 0.226], ["Ga", 0.5, 0.0, 0.226], ["Ga", 0.6667, 0.3333, 0.226], ["Ga", 0.8333, 0.6667, 0.226], ["Ga", 0.8333, 0.1667, 0.226], ["N", 0.1667, 0.6667, 0.2399], ["N", 0.3333, 1.0, 0.2399], ["N", 0.1667, 0.1667, 0.2399], ["N", 0.3333, 0.5, 0.2399], ["N", 0.5, 0.8333, 0.2399], ["N", 0.5, 0.3333, 0.2399], ["N", 0.6667, 0.6667, 0.2399], ["N", 0.8333, 1.0, 0.2399], ["N", 0.6667, 0.1667, 0.2399], ["N", 0.8333, 0.5, 0.2399], ["N", 0.0, 0.8333, 0.2399], ["N", 1.0, 0.3333, 0.2399], ["H", 0.3333, 1.0, 0.2621], ["H", 0.1667, 0.1667, 0.2621], ["H", 0.3333, 0.5, 0.2621], ["H", 0.5, 0.8333, 0.2621], ["H", 0.6667, 0.6667, 0.2621], ["H", 0.6667, 0.1667, 0.2621], ["H", 0.8333, 0.5, 0.2621], ["H", 0.0, 0.8333, 0.2621], ["H", 1.0, 0.3333, 0.2621], ["O", 0.631, 0.2697, 0.6488], ["Ti", 0.4989, 0.6561, 0.7345], ["Ti", 0.6578, 0.974, 0.939], ["O", 0.1317, 0.8491, 0.6477], ["O", 0.8111, 0.5792, 0.7659], ["O", 0.5046, 0.8094, 0.867], ["O", 0.2274, 0.8505, 0.8046], ["O", 0.9145, 0.1968, 0.8074], ["O", 0.7533, 0.907, 0.8013], ["O", 0.2679, 0.2819, 0.7031], ["O", 0.6046, 0.6526, 0.7025], ["Ti", 0.2215, 0.2211, 0.834], ["O", 0.7753, 0.4141, 0.9071], ["O", 0.4381, 0.3371, 0.9173], ["O", 0.0679, 0.6013, 0.7376], ["O", 0.054, 0.0206, 0.8093], ["O", 0.0743, 0.1216, 0.9089], ["O", 0.865, 0.8911, 0.6942], ["O", 0.7787, 0.4482, 0.8281], ["Ti", 0.0108, 0.1902, 0.9386], ["Ti", 0.9494, 0.3343, 0.6737], ["O", 0.4516, 0.7666, 0.7022], ["O", 0.8481, 0.7136, 0.9591], ["O", 0.8341, 0.6844, 0.6505], ["P", 0.8513, 0.8458, 0.9484], ["Ti", 0.1645, 0.3526, 0.7173], ["O", 0.3664, 0.656, 0.6484], ["O", 0.343, 0.3539, 0.8584], ["O", 0.976, 0.4137, 0.8575], ["Ti", 0.4482, 0.4561, 0.888], ["O", 0.6762, 0.0672, 0.903], ["O", 0.5649, 0.7981, 0.9184], ["O", 0.5664, 0.2945, 0.8617], ["Ti", 0.1806, 0.1707, 0.6712], ["O", 0.5505, 0.5572, 0.6521], ["O", 0.3121, 0.1389, 0.6514], ["Ti", 0.519, 0.7092, 0.6684], ["O", 0.0699, 0.8421, 0.7522], ["O", 0.4195, 0.9507, 0.6463], ["O", 0.3832, 0.5813, 0.8941], ["O", 0.2227, 0.78, 0.6908], ["O", 0.3314, 0.8183, 0.7436], ["O", 0.1933, 0.8333, 0.96], ["O", 0.2143, 0.7191, 0.8506], ["Ti", 0.8961, 0.0327, 0.822], ["O", 0.5289, 0.5887, 0.7665], ["O", 0.3411, 0.1984, 0.962], ["O", 0.9122, 0.6225, 0.8686], ["O", 0.6052, 0.1001, 0.7526], ["Ti", 0.5064, 0.1634, 0.8357], ["O", 0.1388, 0.2989, 0.9628], ["P", 0.5167, 0.1047, 0.7775], ["O", 0.3129, 0.1141, 0.8305], ["Ti", 0.8699, 0.3433, 0.8266], ["Ti", 0.6974, 0.5816, 0.6809], ["O", 0.1488, 0.9858, 0.6923], ["O", 0.331, 0.7726, 0.907], ["O", 0.8301, 0.103, 0.9569], ["Ti", 0.2409, 0.8841, 0.7646], ["O", 0.3178, 0.6602, 0.9615], ["O", 0.7146, 0.84, 0.961], ["Ti", 0.9473, 0.666, 0.7391], ["Ti", 0.9897, 0.8484, 0.6753], ["Ti", 0.3687, 0.8302, 0.8297], ["O", 0.8051, 0.979, 0.8598], ["O", 0.5744, 0.8263, 0.7531], ["O", 0.8855, 0.6749, 0.7023], ["O", 0.1776, 0.3011, 0.6481], ["O", 0.0063, 0.4491, 0.7982], ["O", 0.2131, 0.3301, 0.8053], ["O", 0.4658, 0.468, 0.9624], ["O", 0.0016, 0.1905, 0.6934], ["O", 0.0664, 0.584, 0.9103], ["O", 0.9687, 0.3077, 0.9195], ["O", 0.6992, 0.009, 0.703], ["Ti", 0.7335, 0.4673, 0.8743], ["O", 0.9975, 0.0073, 0.6503], ["Ti", 0.0569, 0.5955, 0.872], ["O", 0.4912, 0.9932, 0.8005], ["O", 0.0352, 0.55, 0.9613], ["Ti", 0.3014, 0.9547, 0.6717], ["Ti", 0.2232, 0.6553, 0.7144], ["O", 0.667, 0.858, 0.6504], ["Ti", 0.5434, 0.9489, 0.7229], ["O", 0.9535, 0.7466, 0.8148], ["P", 0.4431, 0.7409, 0.8972], ["Ti", 0.79, 0.5945, 0.805], ["Ti", 0.0694, 0.3339, 0.7873], ["Ti", 0.9727, 0.9976, 0.8826], ["O", 0.9693, 0.46, 0.648], ["O", 0.8533, 0.8652, 0.9155], ["O", 0.9805, 0.9797, 0.961], ["Ti", 0.8439, 0.0262, 0.6787], ["O", 0.6297, 0.5533, 0.8803], ["O", 0.3725, 0.0739, 0.7646], ["O", 0.0635, 0.2852, 0.7501], ["O", 0.3028, 0.5369, 0.7319], ["O", 0.1174, 0.4661, 0.6949], ["O", 0.4776, 0.0612, 0.6994], ["P", 0.4629, 0.3361, 0.9504], ["Ti", 0.2031, 0.6976, 0.9417], ["O", 0.0539, 0.1489, 0.8533], ["O", 0.663, 0.6418, 0.8136], ["Ti", 0.6502, 0.0165, 0.8666], ["O", 0.8027, 0.3025, 0.6965], ["O", 0.8157, 0.3215, 0.968], ["Ti", 0.5884, 0.7391, 0.7928], ["O", 0.4614, 0.994, 0.8546], ["O", 0.4385, 0.7308, 0.8113], ["O", 0.6015, 0.3437, 0.9575], ["O", 0.5391, 0.9861, 0.961], ["O", 0.0618, 0.9175, 0.8643], ["Ti", 0.9036, 0.4145, 0.9344], ["O", 0.7113, 0.1712, 0.8423], ["Ti", 0.6238, 0.2474, 0.6864], ["O", 0.5783, 0.2404, 0.7952], ["O", 0.8507, 0.1652, 0.6496], ["O", 0.6258, 0.411, 0.6958], ["Ti", 0.1048, 0.9027, 0.8263]]}, "definitions": "The barrier for holes is the channel's valence edge less the insulator's, and that for electrons is the insulator's conduction edge less the channel's. By our own rule, the glass's valence edge passes over one filled level for every 20 anions, which in oxides usually puts it 0.2 to 0.7 eV under the highest, and with nitrogen can put it further. Its conduction edge passes over up to as many empty levels that are spread over fewer than ten atoms.", "run_times": ["r²SCAN and HSE06 on the channel's crystal (4 atoms): 11 s on 16 vCPUs (Intel Xeon).", "melt, quench and vibrations of the glass with PET-MAD, 6 runs (107 atoms): 1,741 to 2,108 s each on 4 vCPUs (AMD EPYC).", "r²SCAN relaxation of the glass in the DFT code, 6 runs (107 atoms): 352 to 681 s each on 16 vCPUs (AMD EPYC, Intel Xeon).", "levels of the glass in the DFT code, once with HSE06 and twice with dielectric-dependent PBE0, 6 runs (107 atoms): 315 to 547 s each on 16 vCPUs (AMD EPYC, Intel Xeon).", "melt and quench of the insulator on the channel with PET-MAD, 10 runs (287 atoms): 786 to 1,757 s each on 16 vCPUs (AMD EPYC, Intel Xeon).", "r²SCAN relaxation of the stack in the DFT code, 10 runs (377 atoms): 444 to 1,062 s each on 16 vCPUs (AMD EPYC, Intel Xeon)."]}